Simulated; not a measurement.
{"what": "The least recoil energy that knocks HfCl off a surface, as in sputtering and in the ion step of plasma atomic layer etching", "surface": "a rearranged form of bare monoclinic HfO₂(001), then modified (O replaced by 2 Cl: 3 in the cell, or 2.8 per nm²)", "kick": "It's given to the group HfCl, led by its Hf, along the outward normal. All its atoms get the same velocity, whereas a real collision usually hits one. Of a recoil of the Hf alone, only 83% would be the motion of the group as a whole, so its threshold could be quite different.", "series": "Other records change the material, its ending, the modifier, its coverage, the kicked atoms or the angle.", "method": "Born–Oppenheimer molecular dynamics in plane-wave PAW DFT, with r²SCAN in VASP, a cutoff of 400 eV and no dipole correction. It has Γ alone, Gaussian smearing of 0.08 eV, whose free energy it follows, and the PAW files Cl, Hf_pv and O.", "search": "The kicked atoms are given one common velocity, and the rest start still, at 0 K. Velocity Verlet moves them on VASP's forces, with no thermostat and a time step that keeps each move under about 0.1 Å. As bonds stretch, the electrons are solved again from spin-polarised starts, and a lower state is taken. A trial near the threshold then goes back to about where that state became the lower. The energy that it still gains is added to the outward motion of the kicked atoms and their ligands. A trial ends once the leading atom has turned back, or has come clear, with whatever it carries, by 2.5 Å more than the covalent radii's sum and at least 4 Å, or by 0.8 Å less once it's over the whole slab and pulled by under 0.2 eV/Å. One that does neither in 1.6 ps or 700 steps, or that nears the slab's next image, counts as not leaving. One that is clear counts as leaving if it has energy to spare. That is its kinetic energy along the normal, less the binding that remains and the numerical drift of the total energy, of which a hot molecule, or one with atoms that weren't kicked, is charged only its rise's share. The binding comes from the slab and the fragment calculated apart, each neutral and as it stands. Kicks are tried until one that takes it off and one that doesn't lie within 6%. That assumes that a stronger kick never does less, which can fail where the atom runs into others or can take them with it. Where that seemed likely, a weaker kick was tried too.", "limits": "This is one site and one direction, and counts only the first flight. What leaves is taken to be neutral, and the electrons stay in their lowest state that was found. Their total spin is free to change, which a real flight may be too quick for, and would then cost more. There are no vibrations, which would spread the threshold, and no spin–orbit coupling, which would lower it for a heavy open-shell atom. It isn't the ion energy at which sputtering begins, since an ion passes on only part of its energy, and that has to be turned outwards.", "check_against_measurements": "Three thresholds in r²SCAN were checked against electron-beam damage. A threshold's largest part is the energy to free an atom, which was checked by 24 elements' cohesive energies, without zero-point or spin–orbit terms. In r²SCAN those are a mean of 0.36 eV (6%) off, and the differences between elements 0.51 eV (25%), of which 94% have the right sign. The three thresholds meet the marks that were set beforehand, and those differences miss theirs, of 20%. Neither check has a surface of this sort, so it's unchecked.", "slab": "Hf₃₂Cl₆O₆₁, over 106 Å². The slab was cut from the bulk crystal, with 4 trilayers, of which the lowest is held. Its back is bare and relaxed. All that, and any count in its name, describes the surface as it was first made. A further search with nothing added, on learned potentials and then in DFT, found a rearranged form, which is the start here. Its energy against the first, in eV a cell, is -0.35 in r²SCAN+rVV10, -0.07 in RPBE and -0.15 in rev-vdW-DF2. Back bonds broken: 2 Hf–O. New ones: 2 Hf–O. A real surface needn't have this form. The modified layer is the lowest, in r²SCAN+rVV10 in our DFT code, of those that learned potentials proposed after 6,129 trial structures. A plasma leaves a layer that is less ordered, and often thicker. Its lattice is r²SCAN+rVV10's, from our DFT code. Its free atoms were relaxed in r²SCAN in VASP, to a largest force of 0.04 eV/Å.", "threshold_in_r²SCAN": {"eV": 11.6, "between_eV": [11.43, 12.06], "found": "where the spare energy vanishes, by interpolation", "the_Hf_leaves_just_above_it_as": "HfCl₂O", "note": "After a kick of 11.43 eV, HfCl₂O comes clear, but too slowly along the normal to get away. It then still has 0.9 eV of sideways motion, and wasn't followed further, so it might bounce off, and a kick under this threshold remove it in the end."}, "the_kicked_atoms": {"about": "In r²SCAN, before the kick. Bonds are judged by distance, up to 1.25 times the covalent radii's sum, but none is counted between a compound's cations, and only one for an H on a non-metal. Bader's charges scatter by about 0.1 e between like atoms.", "kicked_mass_Da": 213.9, "depth_of_the_Hf_under_the_highest_atom_Å": 2.27, "bonds_to_the_rest_Å": {"Hf–O": [1.9, 2.03, 2.08], "Hf–Cl": [2.57]}, "bonds_within_the_group_Å": {"Hf–Cl": [2.34]}, "Bader_charges_e": {"the_kicked_Hf": 2.5, "the_whole_group": 1.87, "mean_of_the_atoms_that_hold_it": {"Cl": -0.71, "O": -1.26}}, "the_slab's_gap_on_these_k_points_eV": 4.29}, "frozen_removal_energy": {"about": "The energy to take the kicked atoms far away with every atom frozen, theirs and the slab's, as single points on the r²SCAN structure. The slab and the free atoms are each neutral, and each the lowest that a few starting spins led to. The other methods start from r²SCAN's electronic states, and only rVV10 has long-range dispersion. Nothing relaxes, so it's more than a desorption energy.", "eV": {"r²SCAN": 18.41, "r²SCAN+rVV10": 18.76, "PBEsol": 18.28, "RPBE": 16.44, "HSE06": 18.37}, "the_methods": "agree that it costs energy", "spread_eV": 2.32, "spread_%_of_r²SCAN's": 12.6, "moments_in_r²SCAN_μB": {"free HfCl": 1, "the slab that is left": 3.0}}, "trials_in_r²SCAN": [{"kick_eV": 11.43, "outcome": "HfCl₂O comes clear, but would fall back", "after_fs": 576, "steps_calculated": 196, "highest_rise_of_the_group's_centre_Å": 4.47, "spare_eV": -0.19, "drift_of_the_total_energy_%_of_the_kick": 6.7}, {"kick_eV": 12.06, "outcome": "HfCl₂O leaves", "after_fs": 292, "steps_calculated": 103, "highest_rise_of_the_group's_centre_Å": 3.93, "binding_that_remains_eV": 0.27, "spare_eV": 0.44, "drift_of_the_total_energy_%_of_the_kick": 4.2}, {"kick_eV": 12.52, "outcome": "HfCl₂O leaves", "after_fs": 253, "steps_calculated": 91, "highest_rise_of_the_group's_centre_Å": 3.88, "binding_that_remains_eV": 0.23, "spare_eV": 0.97, "drift_of_the_total_energy_%_of_the_kick": 3.5}, {"kick_eV": 15.64, "outcome": "HfCl₂O leaves", "after_fs": 202, "steps_calculated": 82, "highest_rise_of_the_group's_centre_Å": 4.34, "kinetic_energy_along_the_normal_eV": 3.86, "binding_that_remains_eV": 0.12, "spare_eV": 3.5, "drift_of_the_total_energy_%_of_the_kick": 2.6}, {"kick_eV": 26.07, "outcome": "HfCl₂O leaves", "after_fs": 127, "steps_calculated": 77, "highest_rise_of_the_group's_centre_Å": 4.33, "kinetic_energy_along_the_normal_eV": 11.5, "binding_that_remains_eV": 0.11, "spare_eV": 11.2, "drift_of_the_total_energy_%_of_the_kick": 1.1}], "the_slowest_flight_that_left": {"about": "In r²SCAN, after the kick of 12.06 eV. The rise, the kinetic energy and the pull are along the normal, for the centre of mass of the kicked atoms with any ligands that hung on them, less any that have broken away. Their moment is that within the PAW spheres, which hold only part of it.", "columns": ["fs", "rise_Å", "kinetic_energy_eV", "the_cell's_potential_energy_eV", "pull_back_eV_per_Å", "moment_μB"], "rows": [[16.26, 0.52, 10.4, 1.45, 5.47, 0.0], [33.76, 1.02, 7.16, 4.06, 7.19, 0.0], [57.76, 1.54, 3.73, 6.11, 5.41, 0.0], [88.69, 2.0, 1.62, 6.82, 3.53, 0.0], [136.01, 2.51, 1.62, 8.36, -1.48, 0.0], [178.01, 3.0, 1.08, 8.32, 2.39, 0.0], [238.0, 3.5, 0.86, 8.5, -0.06, 0.0]], "hardest_pull_eV_per_Å": 7.19, "at_a_rise_of_Å": 1.02, "as_HfCl₂O_comes_clear": {"angle_from_the_normal_deg": 42, "kinetic_energy_of_its_sideways_motion_eV": 0.75, "kinetic_energy_of_its_rotation_and_vibration_eV": 0.74, "kinetic_energy_of_the_slab_eV": 1.86, "largest_move_of_an_atom_of_the_slab_Å": 0.74}}, "tests_of_the_method": {"The frozen removal energy in r²SCAN on a shifted 2×2 mesh": {"eV": 18.44, "difference_eV": 0.04, "difference_%": 0.2}}, "structure": {"about": "In Å, with atoms counted from 0.", "cell": [[10.179, 0.0, 0.0], [0.0, 10.368, 0.0], [0.0, 0.0, 26.4]], "symbols": ["O", "O", "O", "O", "O", "O", "O", "O", "Hf", "Hf", "Hf", "Hf", "Hf", "Hf", "Hf", "Hf", "O", "O", "O", "O", "O", "O", "O", "O", "O", "O", "O", "O", "O", "O", "O", "O", "Hf", "Hf", "Hf", "Hf", "Hf", "Hf", "Hf", "Hf", "O", "O", "O", "O", "O", "O", "O", "O", "O", "O", "O", "O", "O", "O", "O", "O", "Hf", "Hf", "Hf", "Hf", "Hf", "Hf", "Hf", "Hf", "O", "O", "O", "O", "O", "O", "O", "O", "O", "O", "O", "O", "O", "O", "O", "O", "Hf", "Hf", "Hf", "Hf", "Hf", "Hf", "Hf", "Hf", "O", "O", "O", "O", "O", "Cl", "Cl", "Cl", "Cl", "Cl", "Cl"], "positions": [[4.043, 3.686, 2.0], [4.043, 8.87, 2.0], [9.132, 3.686, 2.0], [9.132, 8.87, 2.0], [1.29, 1.035, 2.263], [1.29, 6.219, 2.263], [6.38, 1.035, 2.263], [6.38, 6.219, 2.263], [2.806, 4.949, 2.895], [2.806, 10.134, 2.895], [7.896, 4.949, 2.895], [7.896, 10.134, 2.895], [0.106, 2.399, 3.099], [0.106, 7.583, 3.099], [5.196, 2.399, 3.099], [5.196, 7.583, 3.099], [1.55, 3.67, 3.667], [1.55, 8.854, 3.667], [6.64, 3.67, 3.667], [6.64, 8.854, 3.667], [3.633, 1.3, 3.998], [3.633, 6.484, 3.998], [8.723, 1.3, 3.998], [8.723, 6.484, 3.998], [3.928, 3.982, 4.572], [3.922, 9.155, 4.584], [9.012, 3.985, 4.589], [9.01, 9.163, 4.555], [0.854, 1.621, 5.01], [0.855, 6.802, 5.011], [5.96, 1.598, 4.994], [5.95, 6.794, 5.003], [2.476, 2.805, 5.44], [2.476, 7.99, 5.46], [7.575, 2.803, 5.459], [7.567, 7.995, 5.45], [4.762, 0.218, 5.825], [4.756, 5.408, 5.82], [9.831, 0.209, 5.81], [9.846, 5.414, 5.845], [1.274, 4.217, 6.246], [1.26, 9.383, 6.252], [6.351, 4.205, 6.244], [6.313, 9.32, 6.309], [3.171, 1.286, 6.707], [3.183, 6.472, 6.748], [8.27, 1.264, 6.709], [8.249, 6.477, 6.758], [3.612, 3.827, 7.126], [3.574, 8.995, 7.167], [8.707, 3.781, 7.166], [8.711, 9.011, 7.085], [0.405, 0.916, 7.713], [0.419, 6.129, 7.714], [5.51, 0.971, 7.65], [5.532, 6.161, 7.72], [2.069, 4.971, 8.042], [2.042, 10.128, 8.057], [7.186, 4.916, 8.068], [7.205, 10.157, 8.075], [4.32, 2.374, 8.409], [4.347, 7.587, 8.493], [9.402, 2.318, 8.536], [9.263, 7.565, 8.506], [0.927, 3.495, 8.835], [0.792, 8.717, 8.874], [5.992, 3.475, 8.819], [5.713, 9.017, 8.994], [2.794, 1.293, 9.311], [2.83, 6.453, 9.436], [7.739, 1.37, 9.279], [7.913, 6.271, 9.421], [3.28, 3.964, 9.725], [3.089, 9.14, 9.794], [8.357, 3.835, 9.749], [8.1, 8.949, 9.578], [5.064, 1.675, 10.42], [5.206, 6.945, 10.368], [0.03, 1.709, 10.503], [-0.036, 6.787, 10.356], [1.665, 2.954, 10.704], [1.583, 7.867, 10.554], [6.786, 2.714, 10.614], [6.509, 8.425, 10.79], [3.761, 0.291, 10.977], [4.189, 5.298, 10.984], [10.392, 0.526, 12.14], [8.999, 5.275, 11.015], [0.53, 4.391, 11.366], [0.814, 9.121, 11.832], [2.172, 1.183, 11.871], [5.831, 4.377, 11.218], [5.155, 9.494, 11.708], [2.979, 6.986, 12.508], [8.142, 3.477, 12.698], [10.4, 1.116, 14.407], [3.214, 3.774, 12.719], [7.837, 0.238, 12.146], [7.77, 6.962, 12.518]], "held_atoms": [0, 1, 2, 3, 4, 5, 6, 7, 8, 9, 10, 11, 12, 13, 14, 15, 16, 17, 18, 19, 20, 21, 22, 23], "kicked_atoms": [86, 95], "direction_of_the_kick": [0, 0, 1], "moves_of_over_0.2_Å_by_the_end_of_the_trial_at_12.06_eV": {"O 48": [-0.16, 0.09, 0.1], "O 51": [-0.11, 0.11, 0.14], "O 53": [-0.18, 0.04, 0.14], "O 55": [0.02, 0.2, -0.12], "Hf 56": [-0.26, -0.1, 0.09], "Hf 59": [-0.14, 0.13, 0.11], "Hf 63": [-0.11, 0.16, 0.15], "O 64": [-0.15, 0.03, 0.16], "O 66": [-0.2, 0.36, 0.07], "O 70": [-0.15, 0.13, 0.1], "O 71": [-0.21, 0.23, 0.14], "O 72": [-0.22, -0.05, 0.26], "O 74": [-0.07, 0.2, 0.03], "O 75": [-0.1, 0.17, 0.18], "O 77": [-0.21, -0.09, 0.0], "O 79": [-0.11, 0.1, 0.21], "Hf 80": [-0.3, -0.19, 0.21], "Hf 81": [0.05, -0.18, -0.13], "Hf 82": [-0.13, 0.26, 0.0], "Hf 83": [-0.06, -0.2, -0.01], "Hf 85": [-0.23, -0.08, 0.23], "Hf 86": [1.59, -0.63, 3.94], "O 88": [-0.14, 0.01, 0.19], "O 89": [1.84, -0.39, 4.42], "O 90": [0.41, -0.01, 0.12], "O 91": [-0.22, 0.01, 0.29], "O 92": [0.2, 0.03, -0.01], "Cl 93": [-0.45, 0.24, 0.11], "Cl 94": [-0.15, -0.36, -0.04], "Cl 95": [1.51, -0.84, 3.88], "Cl 96": [-0.03, 0.44, 0.59], "Cl 97": [1.9, -0.41, 2.96], "Cl 98": [-0.06, -0.03, 0.21]}}, "run_times": ["r²SCAN relaxation in VASP (99 atoms): 942 s on 16 vCPUs (AMD EPYC).", "single point in VASP (r²SCAN), 9 runs (95 to 99 atoms): 172 to 1,894 s each on 16 vCPUs (AMD EPYC, Intel Xeon).", "single points of a free atom or molecule in VASP, in several spin states (r²SCAN), 6 runs (2 to 4 atoms): 100 to 229 s each on 16 vCPUs (AMD EPYC, Intel Xeon).", "a leg of a r²SCAN trajectory in VASP, 14 runs (99 atoms): 249 to 4,739 s each on 16 vCPUs (AMD EPYC, Intel Xeon).", "single points in VASP (r²SCAN, r²SCAN+rVV10, PBEsol, RPBE), 2 runs (97 to 99 atoms): 265 to 1,403 s each on 16 vCPUs (AMD EPYC, Intel Xeon).", "single points of a free atom or molecule in VASP, in several spin states (r²SCAN, r²SCAN+rVV10, PBEsol, RPBE) (2 atoms): 217 s on 16 vCPUs (Intel Xeon).", "r²SCAN single point in VASP, with Bader's charges by critic2 (99 atoms): 238 s on 16 vCPUs (AMD EPYC).", "single points in VASP (r²SCAN, HSE06), 2 runs (97 to 99 atoms): 1,044 to 2,710 s each on 16 vCPUs (AMD EPYC).", "single points of a free atom or molecule in VASP, in several spin states (r²SCAN, HSE06) (2 atoms): 245 s on 16 vCPUs (Intel Xeon)."]}